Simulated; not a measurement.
{"formula": "SrNi12B6", "space_group": "R-3m", "property": "orbital make-up of the electronic states", "method": {"name": "r²SCAN, with Löwdin's projections of the states", "program": "our DFT code", "known_error": "In our tests on 61 crystals, our DFT code and VASP agreed within 0.05 eV on a centre and 1 point on a share nine times in ten, but another choice of orbitals often changes a share by 10 to 60% of itself, and typically moves a centre by 0.1 eV, or by 0.3 for an early metal's d and 0.7 for a metal's p."}, "notes": ["Our DFT code projects the states on free atoms' orbitals, made orthogonal by Löwdin's method, and our own script averages over energy, so counts and shares are approximate.", "A shell's centre is the mean energy of the middle 80% of its filled states, over all its element's atoms, and its marks are the means around their 10% and 90% points. Its count includes its share of the bonds, so a formally empty shell has one too.", "Energies are from the Fermi level, and states are counted down to −12 eV, or −17 for B 2p. A shell may have gaps between its marks, so its centre is a mean and needn't be a level. Weight in a distant band can pull a mark far out, and the centre too.", "Densities of states are of both spins, and are converged to about 5%, except beside narrow peaks and in dips. Those at the Fermi level are averaged over about 0.1 eV, so beside a steep edge they take in its tail.", "The rest of the states lies in shells that aren't named, such as most elements' outer s, or in no orbital, as between the atoms. Most metals' empty p shells aren't projected on, so their neighbours' counts and shares take in part of that weight.", "The empty d shell of Sr is projected on for the shares, and not for the counts.", "The d shell of Sr is wide enough to take in part of the neighbours' states, so its weight at the Fermi level can be too high."], "structure": {"cell": {"a": 9.517, "c": 7.368}, "sites": [["Sr", "3a", 0, 0, 0], ["Ni", "18g", 0.368, 0, 0.5], ["Ni", "18h", 0.0911, 0.9089, 0.3705], ["B", "18h", 0.1414, 0.8586, 0.626]], "relaxed_in": "r²SCAN", "starting_structure": "a measured one from the Crystallography Open Database"}, "values": {"filled_shells": {"Ni 3d": {"electrons_per_atom": 8.8, "centre_eV": -2.42, "lower_mark_eV": -4.7, "upper_mark_eV": -0.8}, "B 2p": {"electrons_per_atom": 2.8, "centre_eV": -4.53, "lower_mark_eV": -7.0, "upper_mark_eV": -1.9}}, "states_at_the_fermi_level_per_eV_per_atom": 0.47, "mean_states_per_eV_per_atom_in_ranges_from_the_fermi_level": {"−1.5 to 0 eV": 1.01, "−0.3 to 0 eV": 0.5, "0 to 0.3 eV": 0.47, "0 to 1.5 eV": 0.38}, "shares_at_the_fermi_level_percent": {"Ni 3d": 70, "B 2p": 18, "Sr 4d": 2, "the rest": 9}, "states_at_the_fermi_level_per_eV_per_atom_of_its_element": {"Sr 4d": 0.17, "Ni 3d": 0.53, "B 2p": 0.27}}, "ground_state": {"method": "r²SCAN", "program": "our DFT code", "energy_above_hull_meV_per_atom": 0, "magnetic_order": "none"}, "notes_on_the_results": {"notes": ["Within 1.5 eV of the Fermi level the density of states, per eV and atom and averaged over about 0.1 eV, is highest (2.20) at the lower end of that range. Within 1.5 eV of the Fermi level it is lowest (0.28) at +1.35 eV."]}, "run_times": {"this_property": ["Our DFT code, r²SCAN single point with density of states, 2 runs (19 atoms, 7×7×7 k-mesh, 12×12×12 k-mesh for the density of states): 32 s each on 16 vCPUs (AMD EPYC).", "Of these, the runs added for the analysis of the shells (methods run: r²SCAN) used 8.5 vCPU-minutes.", "Of these, the runs added for the analysis of the Fermi level (methods run: r²SCAN) used 8.5 vCPU-minutes.", "A calculation may also rest on runs that weren't added for it."]}}